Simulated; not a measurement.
{"formula": "TlSO2Br", "space_group": "Pmmn", "property": "electric field gradients and quadrupole couplings", "method": {"name": "r²SCAN+rVV10", "program": "dft", "known_error": "In our tests on 74 crystals, 83 quadrupole couplings of various elements lay typically 10% from the measured ones, and within 25% four times in five, though small ones can be far off."}, "notes": ["The gradients are for atoms at rest. Vzz is the tensor's principal value of largest size. A coupling is the size of eQVzz/h, for the isotope's tabulated quadrupole moment Q (Stone, IAEA, INDC(NDS)-0833, 2021).", "Spin–orbit coupling is left out, which can move the gradients at and beside Tl. In our tests it moved some heavy elements' by next to nothing, and Bi's in Bi₂Se₃ by over half.", "We haven't compared a gradient at Tl with measurement, so the known error doesn't cover it.", "The remaining notes are on the crystal's structure and ground state.", "The gap in r²SCAN+rVV10 is typically 20 to 30% too narrow, by our tests."], "caution": "Some of these results are doubtful; see the notes after them.", "values": {"sites": {"Tl": {"Vzz_1e21_V_per_m2": 7.75, "asymmetry": 0.94}, "S": {"Vzz_1e21_V_per_m2": -16.9, "asymmetry": 0.52, "isotope": "33S", "quadrupole_coupling_size_MHz": 28.3, "highest_NQR_line_MHz": 14.8}, "Br": {"Vzz_1e21_V_per_m2": 9.68, "asymmetry": 0.48, "Vzz_axis": "along a", "isotope": "79Br", "quadrupole_coupling_size_MHz": 72.3, "highest_NQR_line_MHz": 37.5}, "O": {"Vzz_1e21_V_per_m2": -9.57, "asymmetry": 0.44, "isotope": "17O", "quadrupole_coupling_size_MHz": 5.92, "highest_NQR_line_MHz": 1.72}}}, "structure": {"origin_choice": 2, "cell": {"a": 5.26, "b": 5.906, "c": 7.279}, "sites": [["Tl", "2a", 0.25, 0.25, 0.242], ["S", "2a", 0.25, 0.25, 0.7473], ["Br", "2b", 0.25, 0.75, 0.4306], ["O", "4e", 0.25, 0.0434, 0.858]], "relaxed_in": "r²SCAN+rVV10", "starting_structure": "a calculated one, made by putting other elements into a structure from the Materials Project or the Crystallography Open Database and relaxing it with the learned potential PET-OMat"}, "ground_state": {"method": "r²SCAN+rVV10", "program": "dft", "energy_above_hull_meV_per_atom": 50, "magnetic_order": "none"}, "notes_on_the_results": {"notes": ["By Löwdin's projections, Br's p orbital along the axis of Vzz holds 1.73 electrons, and the two across it 1.82 each on average. These counts move charge from anions to cations, so they compare only between sites with like neighbours, and to about 0.03 electron. In our tests an imbalance of under 0.2 electron followed the gradient poorly.", "Where the asymmetry is near 1, Vzz's sign and axis say little.", "The remaining notes are on the crystal's structure and ground state.", "The crystal's relaxation began in space group P2_1/m with 10 atoms in the primitive cell, and ended within 0.03 Å of the higher symmetry of space group Pmmn."]}, "run_times": {"this_property": ["r²SCAN+rVV10 single point with electric field gradients (10 atoms, 180 k-points): 9 s on 16 vCPUs (Intel Xeon).", "r²SCAN+rVV10 single point (10 atoms, 180 k-points): 10 s on 16 vCPUs (Intel Xeon).", "Together these used 5.1 vCPU-minutes."]}}